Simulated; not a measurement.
{"material": "ScIn₃ on 3C-SiC(110)", "family": "contacts to silicon carbide", "design": {"semiconductor": "3C-SiC", "face": "(110)", "contact": "ScIn3"}, "name": "ScIn₃ on 3C-SiC(110)", "semiconductor": "3C-SiC", "semiconductor_face": "(110)", "contact": "ScIn3", "contact_structure": "relaxed from COD 1539387", "contact_space_group": "Pm-3m", "spin": "none, so any magnetic order is left out", "terminating_element": null, "segregated_element": null, "method": "Periodic cells of alternating semiconductor and contact, each with two interfaces and its own orientation of the contact, which takes the strain. The learned potential PET-MAD chose each cell's endings and arrangement. Our DFT code then relaxed all but the semiconductor's middle in r²SCAN (PAW, 480 eV). A barrier joins r²SCAN's Fermi level to the bulk's HSE06 band edges through the electrostatic potential in that middle, with spin–orbit coupling in the valence edge. It and the interface energy are means of the cell's two interfaces. The interface energy is against the bulk semiconductor and the strained contact, whose strain energy is the learned potential's, at the chemical potentials given, which are in the middle of any range that is left free, and against the pure element for any added atoms. That with no reservoir has each cell at the potentials that favour it least, of those that the two crystals allow. A relaxation has settled once its forces are under 0.12 eV/Å and the next step promises under 0.03 eV, or once they are under 0.35 eV/Å and two steps have gained under 0.03 eV.", "check_against_measurements": {"summary": "This method failed its comparison with measurements on such contacts. Against 8 published barriers of cleanly laid or reacted contacts on bare 6H-SiC, it was 0.39 eV off (root mean square), and 0.18 eV too high on average. Seven more, on oxygen-covered 3C-SiC, were 0.71 eV too low. Over all 15, the difference between two contacts was 0.51 eV off, which is worse than the 0.41 eV of predicting none, and had the right sign in only 12 of 23 pairs that differ by 0.2 eV or more. Most compounds, and interface energies, are unchecked. The calculated gaps are 0.11 to 0.14 eV under the measured ones in Hara's thesis (Kyoto University). So these values are this method's, and aren't known to be a real contact's.", "properties": {}}, "notes": ["with one cell, the barrier is that of the arrangement found, and another search could give a different one", "every interface is clean and at 0 K; the search lets the outer 3 to 4 Å of each crystal mix, which for a reactive metal can take up most or all of the contact, as that may be only 11 Å thick", "the search is short and can miss the lowest arrangement, and the barriers have no image lowering or band bending", "the k-mesh is shifted to leave out the zone's centre, so states at a band's very edge aren't sampled; a negative barrier means that the Fermi level lies in the band, and its size is rough", "VASP supplied the band edges' small steps from the k-mesh to the true extrema, and the spin–orbit shift"], "electron_barrier_eV": 0.74, "hole_barrier_eV": 1.48, "hse06_band_gap_eV": 2.22, "interface_energy_J_per_m2": 1.73, "interface_energy_with_no_reservoir_J_per_m2": 1.89, "values_are": "means over the cells", "cells_without_a_result": 0, "barrier_standard_error_eV": 0.27, "barrier_standard_error_is": "from the 0.27 eV by which such a contact's cells usually scatter", "chemical_potentials_against_the_elements_eV": {"Si": -0.36, "C": -0.36, "Sc": -0.81, "In": -0.27}, "cells": [{"contact_face": "(110)", "contact_strains_percent": [-3.0, -3.0], "area_angstrom2": 53.6, "formula": "C48In26Sc10Si48", "electron_barrier_eV": 0.74, "hole_barrier_eV": 1.48, "interface_energy_J_per_m2": 1.73, "k_mesh": [4, 4, 1], "largest_force_eV_per_angstrom": 0.05, "relaxation_settled": true, "thickest_mixed_layer_angstrom": 0.0, "contact_atoms": 36, "contact_atoms_over_3.6_angstrom_from_the_semiconductors": 20, "structure_from_the_learned_potential": {"lattice_angstrom": [[6.157, 4.354, 0.0], [-6.157, 4.354, 0.0], [1.522, -2.192, 33.627]], "species": ["In", "In", "Sc", "Sc", "In", "In", "In", "In", "Sc", "Sc", "In", "In", "C", "C", "Si", "Si", "Si", "Si", "C", "C", "Si", "Si", "C", "C", "C", "C", "Si", "Si", "Si", "C", "Si", "C", "Si", "C", "Si", "C", "Si", "C", "Si", "C", "Si", "C", "Si", "C", "Si", "C", "Si", "C", "Si", "C", "Si", "C", "Si", "C", "Si", "C", "Si", "C", "Si", "C", "Si", "C", "Si", "C", "Si", "C", "Si", "C", "Si", "C", "Si", "C", "Si", "C", "Si", "C", "Si", "C", "Si", "C", "Si", "C", "Si", "C", "Si", "C", "Si", "C", "Si", "C", "Si", "C", "Si", "Si", "C", "C", "C", "C", "Si", "Si", "C", "C", "Si", "Si", "Si", "Si", "C", "C", "In", "In", "Sc", "Sc", "In", "In", "In", "In", "Sc", "Sc", "In", "In", "In", "In", "In", "In", "Sc", "Sc", "In", "In", "In", "In", "In", "In"], "cartesian_positions_angstrom": [[3.082, 4.75, -13.539], [-3.075, 4.75, -13.539], [0.004, 0.373, -13.528], [0.004, 4.727, -13.528], [-1.534, 2.553, -11.902], [-1.534, 6.907, -11.902], [1.542, 6.908, -11.902], [1.542, 2.554, -11.902], [3.081, 4.694, -10.302], [-3.076, 4.694, -10.302], [0.002, 0.382, -10.165], [0.002, 4.736, -10.165], [3.078, 3.268, -8.526], [-3.08, 3.268, -8.526], [-1.541, 6.579, -8.45], [-1.541, 2.226, -8.449], [1.54, 2.228, -8.449], [1.54, 6.581, -8.449], [-0.0, 7.602, -8.42], [-0.001, 3.249, -8.42], [3.078, 4.342, -6.962], [-3.079, 4.341, -6.961], [1.542, 5.436, -6.932], [-4.614, 5.436, -6.932], [-1.543, 5.435, -6.932], [4.614, 5.435, -6.932], [-0.001, 4.357, -6.922], [-0.0, 0.003, -6.922], [1.542, 6.533, -5.39], [0.001, 3.263, -5.383], [-1.543, 6.532, -5.39], [-3.078, 3.268, -5.394], [-1.542, 2.179, -5.39], [3.079, 3.269, -5.394], [1.543, 2.178, -5.39], [-0.001, 7.617, -5.383], [-3.079, 4.354, -3.848], [1.539, 5.442, -3.848], [0.0, 0.0, -3.848], [-1.539, 5.442, -3.848], [0.0, 4.354, -3.848], [-1.539, 1.088, -3.848], [3.079, 4.354, -3.848], [1.539, 1.088, -3.848], [-1.539, 6.531, -2.309], [-3.079, 3.265, -2.309], [1.539, 2.177, -2.309], [0.0, 7.619, -2.309], [1.539, 6.531, -2.309], [0.0, 3.265, -2.309], [-1.539, 2.177, -2.309], [3.079, 3.265, -2.309], [-6.157, 4.354, -0.77], [-1.539, 5.442, -0.77], [3.079, 4.354, -0.77], [1.539, 1.088, -0.77], [-3.079, 4.354, -0.77], [1.539, 5.442, -0.77], [0.0, 4.354, -0.77], [-1.539, 1.088, -0.77], [1.539, 2.177, 0.77], [0.0, 7.619, 0.77], [-1.539, 2.177, 0.77], [3.079, 3.265, 0.77], [-1.539, 6.531, 0.77], [-3.079, 3.265, 0.77], [1.539, 6.531, 0.77], [0.0, 3.265, 0.77], [3.079, 4.354, 2.309], [1.539, 1.088, 2.309], [0.0, 4.354, 2.309], [-1.539, 1.088, 2.309], [-6.157, 4.354, 2.309], [-1.539, 5.442, 2.309], [-3.079, 4.354, 2.309], [1.539, 5.442, 2.309], [-1.539, 2.177, 3.848], [3.079, 3.265, 3.848], [1.539, 6.531, 3.848], [0.0, 3.265, 3.848], [1.539, 2.177, 3.848], [0.0, 7.619, 3.848], [-1.539, 6.531, 3.848], [-3.079, 3.265, 3.848], [-0.002, 4.355, 5.39], [-1.538, 1.091, 5.394], [-3.074, 4.355, 5.39], [1.54, 5.439, 5.382], [3.083, 4.355, 5.39], [-4.617, 5.44, 5.382], [-0.003, 0.001, 5.39], [-1.538, 5.445, 5.394], [1.539, 2.179, 6.923], [1.538, 6.532, 6.923], [-0.004, 7.611, 6.932], [3.082, 3.257, 6.932], [-3.076, 3.257, 6.932], [-0.004, 3.257, 6.931], [-1.541, 2.164, 6.962], [-1.54, 6.517, 6.962], [-4.618, 5.424, 8.42], [1.539, 5.424, 8.42], [-0.001, 0.047, 8.448], [3.079, 4.401, 8.448], [-3.077, 4.401, 8.448], [-0.001, 4.4, 8.448], [-1.54, 1.088, 8.524], [-1.539, 5.442, 8.524], [1.537, 2.553, 10.17], [1.537, 6.907, 10.17], [-1.54, 6.863, 10.301], [-1.541, 2.509, 10.301], [3.076, 4.722, 11.903], [-3.081, 4.722, 11.903], [-0.002, 0.368, 11.908], [-0.002, 4.722, 11.908], [1.534, 2.538, 13.524], [1.534, 6.891, 13.524], [-1.546, 6.914, 13.541], [-1.546, 2.561, 13.541], [-0.01, 4.73, 15.168], [-0.01, 0.376, 15.168], [3.071, 4.729, 15.171], [-3.086, 4.729, 15.171], [-1.549, 6.908, 16.813], [-1.549, 2.554, 16.813], [1.528, 6.912, 16.814], [1.528, 2.558, 16.814], [-3.087, 4.729, 18.459], [3.07, 4.729, 18.459], [-0.015, 4.728, 18.463], [-0.015, 0.374, 18.463]]}, "structure_relaxed_in_r2scan": {"lattice_angstrom": [[6.157, 4.354, 0.0], [-6.157, 4.354, 0.0], [1.531, -2.194, 33.673]], "species": ["In", "In", "Sc", "Sc", "In", "In", "In", "In", "Sc", "Sc", "In", "In", "C", "C", "Si", "Si", "Si", "Si", "C", "C", "Si", "Si", "C", "C", "C", "C", "Si", "Si", "Si", "C", "Si", "C", "Si", "C", "Si", "C", "Si", "C", "Si", "C", "Si", "C", "Si", "C", "Si", "C", "Si", "C", "Si", "C", "Si", "C", "Si", "C", "Si", "C", "Si", "C", "Si", "C", "Si", "C", "Si", "C", "Si", "C", "Si", "C", "Si", "C", "Si", "C", "Si", "C", "Si", "C", "Si", "C", "Si", "C", "Si", "C", "Si", "C", "Si", "C", "Si", "C", "Si", "C", "Si", "C", "Si", "Si", "C", "C", "C", "C", "Si", "Si", "C", "C", "Si", "Si", "Si", "Si", "C", "C", "In", "In", "Sc", "Sc", "In", "In", "In", "In", "Sc", "Sc", "In", "In", "In", "In", "In", "In", "Sc", "Sc", "In", "In", "In", "In", "In", "In"], "cartesian_positions_angstrom": [[3.081, 4.762, -13.59], [-3.076, 4.762, -13.59], [0.002, 0.383, -13.483], [0.002, 4.737, -13.483], [-1.553, 2.579, -11.914], [-1.553, 6.933, -11.914], [1.557, 6.934, -11.914], [1.557, 2.58, -11.914], [3.081, 4.713, -10.294], [-3.076, 4.713, -10.294], [0.002, 0.381, -10.152], [0.002, 4.734, -10.152], [3.079, 3.265, -8.534], [-3.078, 3.265, -8.534], [-1.538, 6.572, -8.456], [-1.538, 2.218, -8.456], [1.539, 2.219, -8.456], [1.539, 6.572, -8.456], [0.0, 7.615, -8.431], [0.0, 3.261, -8.431], [3.079, 4.34, -6.958], [-3.078, 4.339, -6.957], [1.542, 5.436, -6.929], [-4.615, 5.436, -6.929], [-1.541, 5.436, -6.929], [4.616, 5.436, -6.929], [0.0, 4.359, -6.918], [0.001, 0.006, -6.918], [1.543, 6.532, -5.388], [0.0, 3.263, -5.384], [-1.542, 6.531, -5.388], [-3.078, 3.267, -5.395], [-1.542, 2.177, -5.389], [3.079, 3.267, -5.396], [1.543, 2.178, -5.388], [0.0, 7.616, -5.384], [-3.079, 4.354, -3.848], [1.539, 5.442, -3.848], [0.0, 0.0, -3.848], [-1.539, 5.442, -3.848], [0.0, 4.354, -3.848], [-1.539, 1.088, -3.848], [3.079, 4.354, -3.848], [1.539, 1.088, -3.848], [-1.539, 6.531, -2.309], [-3.079, 3.265, -2.309], [1.539, 2.177, -2.309], [0.0, 7.619, -2.309], [1.539, 6.531, -2.309], [0.0, 3.265, -2.309], [-1.539, 2.177, -2.309], [3.079, 3.265, -2.309], [-6.157, 4.354, -0.77], [-1.539, 5.442, -0.77], [3.079, 4.354, -0.77], [1.539, 1.088, -0.77], [-3.079, 4.354, -0.77], [1.539, 5.442, -0.77], [0.0, 4.354, -0.77], [-1.539, 1.088, -0.77], [1.539, 2.177, 0.77], [0.0, 7.619, 0.77], [-1.539, 2.177, 0.77], [3.079, 3.265, 0.77], [-1.539, 6.531, 0.77], [-3.079, 3.265, 0.77], [1.539, 6.531, 0.77], [0.0, 3.265, 0.77], [3.079, 4.354, 2.309], [1.539, 1.088, 2.309], [0.0, 4.354, 2.309], [-1.539, 1.088, 2.309], [-6.157, 4.354, 2.309], [-1.539, 5.442, 2.309], [-3.079, 4.354, 2.309], [1.539, 5.442, 2.309], [-1.539, 2.177, 3.848], [3.079, 3.265, 3.848], [1.539, 6.531, 3.848], [0.0, 3.265, 3.848], [1.539, 2.177, 3.848], [0.0, 7.619, 3.848], [-1.539, 6.531, 3.848], [-3.079, 3.265, 3.848], [-0.002, 4.354, 5.388], [-1.539, 1.09, 5.395], [-3.075, 4.354, 5.388], [1.54, 5.439, 5.384], [3.082, 4.354, 5.388], [-4.617, 5.439, 5.384], [-0.002, 0.0, 5.388], [-1.539, 5.444, 5.395], [1.54, 2.181, 6.918], [1.54, 6.535, 6.918], [-0.002, 7.612, 6.929], [3.081, 3.258, 6.929], [-3.076, 3.258, 6.929], [-0.002, 3.258, 6.929], [-1.539, 2.162, 6.957], [-1.539, 6.516, 6.957], [-4.618, 5.436, 8.431], [1.539, 5.436, 8.431], [0.001, 0.04, 8.455], [3.078, 4.394, 8.456], [-3.079, 4.394, 8.456], [0.001, 4.394, 8.455], [-1.539, 1.087, 8.532], [-1.539, 5.441, 8.532], [1.537, 2.552, 10.153], [1.537, 6.906, 10.153], [-1.541, 6.882, 10.293], [-1.541, 2.528, 10.293], [3.091, 4.746, 11.908], [-3.066, 4.746, 11.908], [-0.02, 0.393, 11.909], [-0.02, 4.747, 11.908], [1.534, 2.548, 13.472], [1.534, 6.902, 13.472], [-1.544, 6.928, 13.585], [-1.544, 2.574, 13.585], [-0.011, 4.742, 15.189], [-0.011, 0.388, 15.189], [3.077, 4.742, 15.189], [-3.08, 4.742, 15.189], [-1.546, 6.908, 16.831], [-1.546, 2.554, 16.831], [1.532, 6.902, 16.831], [1.532, 2.549, 16.831], [-3.08, 4.739, 18.472], [3.077, 4.739, 18.472], [-0.013, 4.739, 18.472], [-0.013, 0.385, 18.472]]}}], "notes_on_the_results": {"notes": ["the search could add or remove atoms at the chemical potentials given, as if from a reservoir, and the interface energy includes what that gained; had the two crystals been their only source, with pure elements left over, the same cells would give 1.89 J/m², or less if those elements reacted in turn"]}, "run_times": ["structure search with the learned potential PET-MAD (132 atoms): 607 s on 16 vCPUs (AMD EPYC).", "r²SCAN relaxation in our DFT code (132 atoms): 52 s on 16 vCPUs (AMD EPYC).", "r²SCAN single point in our DFT code (132 atoms): 430 s on 16 vCPUs (Intel Xeon)."]}